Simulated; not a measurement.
{"formula": "TiHTeI", "space_group": "R3m", "property": "band gap", "method": {"name": "HSE06, without phonons or spin–orbit coupling, but for the values that name the coupling", "program": "dft", "known_error": "We have no test on such crystals, and in our tests on other compounds of early transition metals HSE06 was usually wider than the measured gap, mostly an edge of absorption, by 0.4 to 1.0 eV."}, "notes": ["HSE06's band edges were sought on its k-mesh, at points where the ground state's bands lie at or near their edges, and where its own levels pointed to a narrower gap. So a place that symmetry doesn't fix is usually taken from those bands, and is only rough.", "The change that spin–orbit coupling makes to the gap is from HSE06 made self-consistent with it.", "Coordinates of k are in the reciprocal axes of the conventional cell."], "structure": {"cell": {"a": 3.607, "c": 22.152}, "sites": [["Ti", "3a", 0, 0, 0], ["H", "3a", 0, 0, 0.3336], ["Te", "3a", 0, 0, 0.5829], ["I", "3a", 0, 0, 0.7557]], "relaxed_in": "r²SCAN+rVV10", "starting_structure": "a calculated one from the Alexandria database"}, "values": {"band_gap_eV": 1.49, "gap_type": "indirect", "valence_top_at": "near k = (0.02, 0.07, 1.5)", "conduction_bottom_at": "near k = (0.18, 0.18, 0)", "least_direct_gap_eV": 2.0, "least_direct_gap_at": "near k = (0.09, 0.02, 1.33)", "band_gap_with_spin_orbit_eV": 1.32, "least_direct_gap_with_spin_orbit_eV": 1.75}, "ground_state": {"method": "r²SCAN+rVV10", "program": "dft", "energy_above_hull_meV_per_atom": 34, "band_gap_eV": 1.03, "band_gap_with_spin_orbit_eV": 0.89, "magnetic_order": "none"}, "run_times": {"this_property": ["HSE06 single point with band energies, 2 runs (4 atoms): 11 s (49 k-points, bands at 5 k-points) and 30 s (256 k-points, bands at 3 k-points) on 16 vCPUs (Intel Xeon).", "HSE06+SOC single point with band energies (4 atoms, 49 k-points, bands at 5 k-points): 1.8 min on 16 vCPUs (Intel Xeon).", "Together these used 39 vCPU-minutes."]}}